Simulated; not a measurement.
{"material": "amorphous Ti₆₂Nb₂₃La₁₀Zr₅ oxide", "nominal_atomic_percent": {"La": 3.26, "Nb": 7.5, "O": 67.37, "Ti": 20.23, "Zr": 1.63}, "how_its_cells_were_made": "The learned potential PET-MAD-S 1.6 cooled 6 melts of about 99 atoms (starting temperature 2900 to 3500 K) at 64 to 77 K/ps, with its pressure corrected to DFT's, to 45% of their starting temperature, and then to 300 K in a few ps. VASP, in r²SCAN+rVV10 without spin, then relaxed each glass's atoms and volume at 0 K. Springs kept the hot anions from pairing. So fast a quench leaves more disorder than a real glass has, and the composition may really crystallise or unmix.", "cell": "Number 1 of 6. One cell's values scatter about the glass's.", "atoms_in_the_cell": {"La": 3, "Nb": 7, "O": 66, "Ti": 20, "Zr": 2}, "structure": {"method": "A learned potential's quench, last relaxed in r²SCAN+rVV10 by our DFT code.", "cubic_cell_side_angstrom": 10.722, "positions_angstrom": {"La": [[7.37, 10.37, 4.64], [8.43, 2.12, 0.27], [6.25, 9.52, 10.18]], "Nb": [[6.94, 3.32, 4.48], [8.85, 6.19, 10.26], [1.99, 2.75, 0.36], [10.42, 7.16, 6.53], [4.43, 9.24, 6.76], [6.14, 6.58, 1.93], [9.47, 9.16, 1.88]], "O": [[1.42, 8.99, 10.01], [1.48, 6.8, 1.3], [5.62, 4.57, 4.54], [9.39, 10.32, 3.4], [2.93, 9.2, 7.91], [9.93, 2.34, 7.75], [5.28, 5.37, 9.54], [2.96, 6.74, 9.71], [9.78, 10.68, 0.65], [7.83, 8.66, 8.51], [1.85, 3.68, 2.01], [5.51, 10.12, 3.33], [9.79, 2.13, 2.33], [7.04, 2.23, 8.12], [7.61, 6.6, 3.04], [0.97, 2.56, 4.55], [0.3, 2.87, 10.22], [4.87, 3.44, 7.81], [5.29, 8.03, 8.41], [2.61, 5.92, 3.64], [10.25, 9.07, 7.07], [6.42, 3.32, 10.32], [8.3, 4.18, 3.58], [10.39, 5.27, 7.12], [7.19, 6.74, 0.29], [3.89, 7.68, 5.91], [0.16, 5.22, 3.6], [8.75, 1.85, 4.89], [8.05, 0.27, 9.56], [6.32, 8.82, 6.13], [3.69, 10.36, 5.51], [5.12, 8.06, 1.16], [2.64, 8.62, 3.29], [3.31, 1.23, 3.53], [5.31, 4.95, 1.65], [7.72, 9.02, 1.57], [5.92, 5.96, 6.99], [3.75, 10.28, 1.6], [6.27, 0.71, 0.89], [1.11, 0.1, 4.17], [2.96, 4.09, 5.22], [0.13, 5.58, 9.76], [3.09, 3.87, 10.09], [0.72, 7.35, 5.07], [1.53, 1.06, 1.41], [10.07, 7.48, 2.75], [7.92, 6.18, 8.54], [10.67, 10.7, 8.99], [4.12, 2.37, 1.06], [8.76, 4.1, 9.33], [5.05, 7.17, 3.51], [2.07, 1.09, 9.71], [1.51, 3.33, 7.87], [3.52, 1.93, 6.53], [0.87, 9.43, 1.69], [5.24, 0.03, 7.99], [1.38, 0.43, 6.93], [6.31, 2.09, 3.15], [3.36, 5.54, 7.16], [6.29, 1.65, 5.7], [8.55, 7.23, 6.08], [8.28, 0.2, 6.81], [9.1, 5.07, 1.13], [7.65, 3.82, 6.34], [9.78, 7.74, 10.67], [0.9, 7.42, 8.11]], "Ti": [[9.2, 5.62, 2.84], [1.16, 9.29, 8.1], [4.3, 6.47, 8.51], [10.48, 4.19, 8.55], [8.89, 10.08, 8.28], [1.27, 7.07, 10.2], [2.13, 10.47, 2.63], [8.37, 2.1, 6.81], [10.25, 1.44, 3.81], [4.43, 8.81, 2.72], [7.07, 7.42, 7.19], [1.33, 7.19, 3.07], [3.12, 3.7, 7.06], [0.8, 10.57, 0.09], [1.61, 4.15, 3.75], [5.36, 1.67, 7.25], [5.05, 1.05, 2.11], [2.5, 1.06, 5.11], [4.86, 3.89, 0.19], [0.96, 1.51, 8.24]], "Zr": [[6.77, 4.36, 8.31], [4.12, 5.89, 5.06]]}}, "density": {"method": "The volume that VASP's r²SCAN+rVV10 gave after the learned potential's quench.", "known_error": "It was 4% from the measured density (root mean square) in 45 oxide glasses and dense films.", "g_per_cm3": 4.4}, "thermal_conductivity": {"method": "Calculated by the harmonic theory of Allen and Feldman, in r²SCAN+rVV10 without spin, by our plane-wave PAW DFT code. That relaxed the cell's atoms again at its volume, to 0.003 eV/Å, and found its force constants by perturbation theory, at 500 eV and Γ. They were interpolated to 4×4×4 wavevectors, with the long-ranged forces of the Born charges. A mode's diffusivity sums its couplings to the others by the heat flux, and we gave that sum's delta function a Gaussian's standard deviation of 1.2 meV, which is four spacings of the lower half of the modes. The modes have Bose–Einstein statistics, and the structure is frozen at every temperature. Anharmonicity, the long free paths of sound waves, any electrons' heat and a film's interfaces are left out.", "known_error": "It usually reads low, and it failed its check on films. For about 55 bulk oxide glasses at room temperature, it gave a median 0.8 of the measured value, and 0.65 to 1.1 for eight in ten. About a quarter of those were measured as diffusivities, which we multiplied by our own heat capacities. For 19 oxide and nitride films the median was 0.8 too, but that range was 0.5 to 1.6, and it predicted the changes between one laboratory's films no better than assuming none. In–Zn and In–Ga–Zn oxides read 0.45 to 0.75, and no oxide of Hf or Zr could be checked. Other temperatures are nearly unchecked, and the cold values can be much lower still, as Si₃N₄'s was at 100 K.", "at_300_k_w_per_m_k": 0.98, "along_x_y_and_z_at_300_k_w_per_m_k": [0.949, 1.09, 0.9], "by_temperature_w_per_m_k": {"100 K": 0.457, "150 K": 0.656, "200 K": 0.801, "250 K": 0.905, "300 K": 0.98, "400 K": 1.08, "500 K": 1.13, "600 K": 1.16}}, "dielectric_response": {"method": "Perturbation theory in r²SCAN+rVV10 by our DFT code, on a shifted 2×2×2 mesh, with the ions' part from the harmonic modes at Γ. One soft mode can dominate that part in a cell.", "known_error": "These weren't themselves checked against measurements. In 356 oxide cells both constants were a median 2% above those of a method in VASP, whose static constant erred by about 25% against measured oxides. That one was 1.6 to 1.8 times too high for five of nine films with much La or Zr, and only 0.4 to 0.6 of the four highest measured constants, those of Nb₂O₅, SrTa₂O₆, LaLuO₃ and a bismuth borate.", "electronic_dielectric_constant": 5.01, "static_dielectric_constant": 29.0, "mean_born_charges_e": {"La": 4.62, "Nb": 6.15, "O": -2.59, "Ti": 5.13, "Zr": 5.75}}, "run_times": ["r²SCAN+rVV10 relaxation, perturbation theory with a field and Allen–Feldman sums in our DFT code (98 atoms): 592 s on 16 vCPUs (AMD EPYC)."]}